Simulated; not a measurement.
{"series": "Scattering at W(100), with about 8 annealed adsorbed atoms on each nm²", "what_changes": "the element", "about": "These values are gathered from the members' own records, and the series may have further members that aren't given here. A pair of members is compared in the methods that have both. The methods disagree on it if two put it in opposite orders, each by more than any stated margin, and it's otherwise too close to tell if one is within that margin. Signs are counted likewise. A percentage is null where the mean size is within the margin. Agreement between methods doesn't show that they're right.", "quantities": [{"quantity": "drift_lost", "methods_and_checks": ["Plane-wave PAW DFT in the DFT code gave the probabilities with which the face reflects each Bloch state at the Fermi level of a half-infinite crystal into each other one. Boltzmann's equation then gave what that costs a current along the face, with the crystal's own band velocities and one mean free path for all states. Nothing is fitted. Structures were relaxed in r²SCAN (with rVV10 under a sheet), in cells about 1 nm wide, but for steps and ordered layers. A learned potential first relaxed any defects and roughness, and annealed or melted any cover that was laid at random, which may have ordered. All methods share those structures. Faces and their endings were chosen by their geometry, and not by their energies. drift_lost is 0 for a face that keeps every electron's velocity along it, and 1 for a diffuse one, and it passes 1 where electrons are turned back. One minus it is the specularity that gives a thick film the same resistivity under Fuchs' boundary condition on this crystal's own Fermi surface. That isn't the one that the free-electron formula would fit, nor the share that keeps its wavevector. The added resistivity times the thickness is for one such face on a film that is much thicker than the mean free path, and doesn't depend on that path. Both are means over the current's directions in the face, unless one is named. A point defect's cross-section is the rise in drift_lost over the flat bare face's, times the area for each defect. The atoms are frozen. Left out are roughness on scales beyond the cell, any conduction by surface states or by a covering layer itself, collisions while an electron lingers at the face, and a thin film's own quantised bands. This method missed its lab check. The main method differed from 14 measured rises in resistivity of thin single-crystal films, of 6 elemental metals, by a factor of 1.8 on average (all too low), with a guessed roughness or cover and the other face diffuse. In the one magnet it was over fourfold too low. It differed from 12 measured effects of covering or roughening a face by a factor of 2.0 on average, and on differences between one metal's covers did hardly better than predicting none. Nearly all of those measurements are from one laboratory. No compound has a firm check. Earlier calculations of scattering at faces missed too. For adsorbates in eight small cells, a cutoff of 570 eV, a thicker slab and a denser self-consistent mesh each moved drift_lost by at most 1.5%, four times the summed k-points by at most 3% (but one bare face's by 7%), and a deeper and finer relaxation by at most 6%. Cells 1.5 times as wide moved it by at most 3% for four rough faces and by +13% for an oxidised one, and raised four lone adsorbates' cross-sections by 0 to 23%. A smearing of 0.2 eV can itself change a face's reflections. Quantum wave packets, in tight-binding models fitted to DFT, were run on wide unrelaxed films 4 to 10 nm thick, with a lifetime of 15 fs. Their rise over the bulk's resistivity was the following multiple of this model's for the same finite film: 1.07 to 1.4 for rough Cu(111) and Cu(100), 1.4 to 1.6 for rough Rh(111), 1.6 to 2.4 for rough Mo(100), 0.8 to 0.9 for flat Cu(111), 1.2 to 1.3 for flat Rh(111), and 1.6 to 1.9 for flat Mo(100). On flat Cu(100) they gave a rise of 2 to 4%, where this model gives under 0.5%."], "members": [{"member": "flat and bare", "note": "In this cell the flat bare face is reconstructed, with its outermost atoms 0.27 Å rms off the crystal's period. It may differ in another cell or when warm.", "r²SCAN": 0.427, "PBEsol": 0.479, "LAK": 0.361, "PBEsol+SOC": 0.421}, {"member": "about 8 C atoms on each nm², laid at random and annealed", "note": "In this cell the flat bare face is reconstructed, with its outermost atoms 0.27 Å rms off the crystal's period. It may differ in another cell or when warm.", "r²SCAN": 0.787, "PBEsol": 0.786, "LAK": 0.834, "PBEsol+SOC": 0.749}, {"member": "about 8 F atoms on each nm², laid at random and annealed", "note": "In this cell the flat bare face is reconstructed, with its outermost atoms 0.27 Å rms off the crystal's period. It may differ in another cell or when warm.", "r²SCAN": 0.684, "PBEsol": 0.708, "LAK": 0.706, "PBEsol+SOC": 0.676}, {"member": "about 8 H atoms on each nm², laid at random and annealed", "note": "In this cell the flat bare face is reconstructed, with its outermost atoms 0.27 Å rms off the crystal's period. It may differ in another cell or when warm. Its two samples' drift_lost differs by 0.09.", "r²SCAN": 0.784, "PBEsol": 0.806, "LAK": 0.785, "PBEsol+SOC": 0.742}, {"member": "about 8 N atoms on each nm², laid at random and annealed", "note": "In this cell the flat bare face is reconstructed, with its outermost atoms 0.27 Å rms off the crystal's period. It may differ in another cell or when warm.", "r²SCAN": 0.821, "PBEsol": 0.815, "LAK": 0.866, "PBEsol+SOC": 0.76}, {"member": "about 8 O atoms on each nm², laid at random and annealed", "note": "In this cell the flat bare face is reconstructed, with its outermost atoms 0.27 Å rms off the crystal's period. It may differ in another cell or when warm. Its two samples' drift_lost differs by 0.09.", "r²SCAN": 0.778, "PBEsol": 0.766, "LAK": 0.821, "PBEsol+SOC": 0.722}], "agreement": {"margin": 0.02, "all methods": {"on_each_member's_sign": {"agree": 6, "disagree": 0}, "on_each_pair's_order": {"agree": 10, "disagree": 1, "too_close_to_tell": 4}}, "PBEsol against r²SCAN": {"on_each_member's_sign": {"agree": 6, "disagree": 0}, "on_each_pair's_order": {"agree": 11, "disagree": 0, "too_close_to_tell": 4}, "mean_difference": 0.0132, "mean_absolute_difference_as_percent_of_the_mean_size": 2.7, "mean_absolute_difference_in_changes_between_members_as_percent_of_their_mean_size": 18.9}, "LAK against r²SCAN": {"on_each_member's_sign": {"agree": 6, "disagree": 0}, "on_each_pair's_order": {"agree": 12, "disagree": 0, "too_close_to_tell": 3}, "mean_difference": 0.0153, "mean_absolute_difference_as_percent_of_the_mean_size": 5.2, "mean_absolute_difference_in_changes_between_members_as_percent_of_their_mean_size": 31.4}, "PBEsol+SOC against r²SCAN": {"on_each_member's_sign": {"agree": 6, "disagree": 0}, "on_each_pair's_order": {"agree": 10, "disagree": 0, "too_close_to_tell": 5}, "mean_difference": -0.0352, "mean_absolute_difference_as_percent_of_the_mean_size": 4.9, "mean_absolute_difference_in_changes_between_members_as_percent_of_their_mean_size": 18.5}}}]}